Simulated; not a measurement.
{"formula": "La3SiO2N3", "space_group": "Fmm2", "property": "electric field gradients and quadrupole couplings", "method": {"name": "r²SCAN", "program": "dft", "known_error": "In our tests on 74 crystals, 83 quadrupole couplings of various elements lay typically 10% from the measured ones, and within 25% four times in five, though small ones can be far off."}, "notes": ["The gradients are for atoms at rest. Vzz is the tensor's principal value of largest size. A coupling is the size of eQVzz/h, for the isotope's tabulated quadrupole moment Q (Stone, IAEA, INDC(NDS)-0833, 2021). A site's number counts its element's sites in the structure's order.", "The remaining notes are on the crystal's structure and ground state.", "The gap in r²SCAN is typically 20 to 30% too narrow, by our tests."], "caution": "Some of these results are doubtful; see the notes after them.", "values": {"sites": {"La1": {"Vzz_1e21_V_per_m2": 4.35, "asymmetry": 0.41, "isotope": "139La", "quadrupole_coupling_size_MHz": 21.6, "highest_NQR_line_MHz": 4.56}, "La2": {"Vzz_1e21_V_per_m2": -14.4, "asymmetry": 0.05, "isotope": "139La", "quadrupole_coupling_size_MHz": 71.8, "highest_NQR_line_MHz": 15.4}, "La3": {"Vzz_1e21_V_per_m2": 7.16, "asymmetry": 0.71, "isotope": "139La", "quadrupole_coupling_size_MHz": 35.6, "highest_NQR_line_MHz": 7.23}, "La4": {"Vzz_1e21_V_per_m2": -7.85, "asymmetry": 0.44, "isotope": "139La", "quadrupole_coupling_size_MHz": 39.1, "highest_NQR_line_MHz": 8.21}, "Si": {"Vzz_1e21_V_per_m2": 3.68, "asymmetry": 0.53}, "O1": {"Vzz_1e21_V_per_m2": 3.17, "asymmetry": 0.98, "isotope": "17O", "quadrupole_coupling_size_MHz": 1.96, "highest_NQR_line_MHz": 0.521}, "O2": {"Vzz_1e21_V_per_m2": 2.23, "asymmetry": 0.3, "isotope": "17O", "quadrupole_coupling_size_MHz": 1.38, "highest_NQR_line_MHz": 0.407}, "N1": {"Vzz_1e21_V_per_m2": -1.36, "asymmetry": 0.96, "Vzz_axis": "at 33° to its shortest bond (to Si)", "isotope": "14N", "quadrupole_coupling_size_MHz": 0.671, "highest_NQR_line_MHz": 0.663}, "N2": {"Vzz_1e21_V_per_m2": 1.24, "asymmetry": 0.97, "Vzz_axis": "at 85° to its shortest bond (to Si)", "isotope": "14N", "quadrupole_coupling_size_MHz": 0.613, "highest_NQR_line_MHz": 0.608}}}, "structure": {"cell": {"a": 9.701, "b": 11.125, "c": 9.554}, "sites": [["La", "4a", 0, 0, 0], ["La", "4a", 0, 0, 0.3452], ["La", "8b", 0.25, 0.25, 0.417], ["La", "8d", 0.1783, 0, 0.6773], ["Si", "8c", 0, 0.2477, 0.1804], ["O", "8c", 0, 0.1543, 0.5406], ["O", "8d", 0.2424, 0, 0.4273], ["N", "8c", 0, 0.1511, 0.8174], ["N", "16e", 0.1403, 0.1514, 0.1787]], "relaxed_in": "r²SCAN", "starting_structure": "a calculated one from the Materials Project"}, "ground_state": {"method": "r²SCAN", "program": "dft", "energy_above_hull_meV_per_atom": 26, "magnetic_order": "none"}, "notes_on_the_results": {"notes": ["By Löwdin's projections, N1's p orbital along the axis of Vzz holds 1.47 electrons, and the two across it 1.43 each on average; N2's p orbital along the axis of Vzz holds 1.43 electrons, and the two across it 1.44 each on average. These counts move charge from anions to cations, so they compare only between sites with like neighbours, and to about 0.03 electron. In our tests an imbalance of under 0.2 electron followed the gradient poorly.", "Where the asymmetry is near 1, Vzz's sign and axis say little."]}, "run_times": {"this_property": ["r²SCAN single point with electric field gradients (18 atoms, 144 k-points): 24 s on 4 vCPUs (AMD EPYC).", "r²SCAN single point (18 atoms, 144 k-points): 38 s on 4 vCPUs (AMD EPYC).", "Together these used 4.1 vCPU-minutes."]}}